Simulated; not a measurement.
{"formula": "AgPbRhF6", "space_group": "P4_2nm", "property": "relaxed structure and formation energy", "method": {"name": "r²SCAN", "program": "dft", "known_error": "On oxides and halides in our tests, it missed measured formation enthalpies by 0.07 eV per atom and volumes by 1% on average. Its competing phases and elements may have used any of our builds. Put on one zero, their energies agreed within 0.13 meV per atom in nine of ten, but about one magnetic run in fifty ended in another state."}, "notes": ["A learned potential took the relaxation's first steps, and DFT finished it. No distortion of lower symmetry was looked for, except any that an order of spins or orbitals brings, so the crystal may be unstable against one.", "The values with spin–orbit coupling rest on a further run, with no atom moved. All the others leave it out. In our tests on four compounds of Pb, formation energies lay 0.12 eV per atom below measured enthalpies on average without the coupling, and 0.03 below with it.", "The hull is built from a list of measured and predicted phases of these elements, in the same method. Most of those were relaxed by a learned potential and then loosely by DFT, which in a few left the potential's cell as it was.", "In our tests the cohesive energies of 22 transition metals missed by 0.4 eV per atom on average, and a compound carries its elements' errors in proportion.", "Without spin–orbit coupling, which lowers free atoms of Tl, Pb, Bi and Po, the cohesive energy is too high.", "A label such as F1 counts that element's sites, in the structure's order.", "The formation energy is relative to fcc Ag, fcc Pb, fcc Rh and F₂ molecules.", "Our list of phases has no other structure of this formula, so none was compared.", "r²SCAN puts Cu's and Ag's filled d levels too high, so such a compound's gap is typically 1 to 2 eV too narrow, and can close.", "With spin–orbit coupling a gap in r²SCAN is usually too narrow, so it needn't be nearer the real one than the gap without."], "structure": {"cell": {"a": 5.261, "c": 10.597}, "sites": [["Ag", "2a", 0, 0, 0], ["Pb", "2a", 0, 0, 0.3245], ["Rh", "2a", 0, 0, 0.6626], ["F", "4c", 0.1767, 0.1767, 0.8036], ["F", "4c", 0.1801, 0.1801, 0.5237], ["F", "4c", 0.2327, 0.2327, 0.1631]], "relaxed_in": "r²SCAN", "before_relaxation": {"source": "a calculated one from the Alexandria database", "space_group": "P4_2nm", "cell": {"a": 5.347, "c": 10.714}, "sites": [["Ag", "2a", 0, 0, 0], ["Pb", "2a", 0, 0, 0.3233], ["Rh", "2a", 0, 0, 0.662], ["F", "4c", 0.177, 0.177, 0.8037], ["F", "4c", 0.1788, 0.1788, 0.5212], ["F", "4c", 0.2321, 0.2321, 0.1631]]}}, "values": {"formation_energy_eV_per_atom": -1.909, "energy_above_hull_meV_per_atom": 44, "cohesive_energy_eV_per_atom": 3.73, "band_gap_eV": 1.92, "gap_is_direct": false, "least_direct_gap_eV": 1.97, "density_g_per_cm3": 6.02, "volume_Å3_per_atom": 16.3, "magnetic_order": "none", "formation_energy_with_spin_orbit_eV_per_atom": -1.869, "band_gap_with_spin_orbit_eV": 1.79, "least_direct_gap_with_spin_orbit_eV": 1.83, "dimensions_of_bonding": 3, "is_polar": true, "nearest_neighbours_Å": {"Rh–F": 1.99, "Ag–F": 2.39, "Pb–F": 2.42}, "neighbours": {"Ag": "6 F (2 at 2.39, 2 at 2.45 and 2 at 2.46 Å) [AgF₆ octahedron, angles 65 to 103°]", "Pb": "6 F (2 at 2.42, 2 at 2.43 and 2 at 2.50 Å) [PbF₆ octahedron, angles 65 to 102°]", "Rh": "6 F at 1.99 Å [RhF₆ octahedron, angles 83 to 96°]", "F1": "1 Rh at 1.99 Å, 1 Pb at 2.42 Å and 1 Ag at 2.46 Å", "F2": "1 Rh at 1.99 Å, 1 Ag at 2.39 Å and 1 Pb at 2.50 Å", "F3": "1 Rh at 1.99 Å, 1 Pb at 2.43 Å and 1 Ag at 2.45 Å"}, "shortest_distances_of_other_pairs_Å": {"Ag–Pb": 3.44, "Ag–Rh": 3.58, "Pb–Rh": 3.58}, "lowest_mixture_of_other_formulas": [{"formula": "Pb2RhF7", "space_group": "P2_1/c", "share_of_atoms": 0.556, "formation_energy_eV_per_atom": -2.298, "structure_is_from": "the Materials Project"}, {"formula": "Ag3RhF6", "space_group": "P2_1/c", "share_of_atoms": 0.37, "formation_energy_eV_per_atom": -1.463, "structure_is_by_analogy": true}, {"formula": "RhF3", "space_group": "R-3c", "share_of_atoms": 0.074, "formation_energy_eV_per_atom": -1.811, "structure_is_from": "the Materials Project"}], "energy_above_that_mixture_meV_per_atom": 44}, "notes_on_the_results": {"notes": ["Through its 6 F, Ag shares edges with 1 Pb and 1 Rh, and corners with 4 Pb and 4 Rh. Through its 6 F, Pb shares edges with 1 Ag and 1 Rh, and corners with 4 Ag and 4 Rh. Through its 6 F, Rh shares edges with 1 Ag and 1 Pb, and corners with 4 Ag and 4 Pb.", "No moments survive from a start with parallel spins.", "The band gap is indirect, from A to a point near k = (0.33, 0.33, 0.5). At their nearest, the two edges' k-points lie 0.28 Å⁻¹ apart. The least direct gap lies at a point near k = (0.38, 0.38, 0.5). Here k is in the reciprocal axes of the conventional cell."]}, "run_times": {"relaxation_and_ground_state": ["The learned potential PET-MAD, first guess at the structure, which DFT may not use (18 atoms): 12 s on 4 vCPUs (AMD EPYC).", "r²SCAN single point, 3 runs (18 atoms): from 10 s (18 k-points) to 40 s (36 k-points, spin-polarised) on 4 vCPUs (Intel Xeon), summing to 88 s.", "r²SCAN relaxation (18 atoms, 36 k-points, 6 steps): 48 s on 4 vCPUs (Intel Xeon).", "r²SCAN single point with band energies (18 atoms, 36 k-points, bands at 43 k-points): 16 s on 16 vCPUs (Intel Xeon).", "r²SCAN single point with band energies, 2 runs (18 atoms, 36 k-points): 24 s (bands at 27 k-points) and 48 s (bands at 24 k-points) on 4 vCPUs (Intel Xeon).", "r²SCAN+SOC single point with band energies, 2 runs (18 atoms, 18 k-points): 9 s (bands at 14 k-points) and 19 s (with a search for the band edges over many further k-points) on 16 vCPUs.", "Together these used 26 vCPU-minutes."]}}